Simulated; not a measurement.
{"material": "amorphous Si₇₉Mg₂₁ oxynitride with 16% N", "nominal_atomic_percent": {"Mg": 7.9, "N": 9.98, "O": 52.39, "Si": 29.73}, "how_its_cells_were_made": "The learned potential PET-MAD-S 1.6 cooled 6 melts of about 100 atoms (starting temperature 4000 to 4500 K) at 89 to 98 K/ps, with its pressure corrected to DFT's, to 45% of their starting temperature, and then to 300 K in a few ps. VASP, in r²SCAN+rVV10 without spin, then relaxed each glass's atoms and volume at 0 K. Springs kept the hot anions from pairing. So fast a quench leaves more disorder than a real glass has, and the composition may really crystallise or unmix.", "cell": "Number 2 of 6. One cell's values scatter about the glass's.", "atoms_in_the_cell": {"Mg": 8, "N": 10, "O": 53, "Si": 30}, "structure": {"method": "A learned potential's quench, last relaxed in r²SCAN+rVV10 by our DFT code.", "cubic_cell_side_angstrom": 10.952, "positions_angstrom": {"Mg": [[6.75, 1.94, 5.06], [9.46, 1.08, 0.19], [1.06, 6.08, 8.62], [0.55, 9.97, 5.15], [9.53, 1.74, 4.71], [7.1, 3.49, 10.37], [1.61, 5.09, 5.46], [10.8, 4.44, 3.2]], "N": [[3.56, 2.77, 10.5], [2.86, 0.51, 1.11], [2.26, 7.75, 8.24], [8.66, 6.87, 6.19], [0.55, 9.68, 9.23], [8.95, 9.11, 8.07], [2.57, 0.54, 9.19], [5.11, 7.48, 10.17], [5.22, 3.24, 5.42], [0.72, 7.1, 10.34]], "O": [[4.74, 10.36, 10.29], [7.61, 2.63, 8.81], [7.24, 5.61, 10.38], [3.17, 8.34, 5.5], [4.1, 2.66, 2.21], [8.11, 2.38, 0.79], [2.73, 1.94, 5.89], [10.82, 5.96, 4.41], [0.35, 5.81, 6.86], [3.78, 10.13, 3.58], [7.95, 4.52, 7.02], [10.05, 3.37, 8.02], [7.95, 0.65, 4.01], [8.27, 9.6, 5.6], [8.39, 2.16, 6.21], [5.04, 7.83, 3.54], [9.4, 3.02, 3.19], [4.19, 2.49, 7.93], [2.93, 5.23, 0.26], [8.84, 0.06, 9.51], [5.47, 4.22, 0.84], [4.22, 9.57, 7.6], [0.04, 8.1, 1.92], [10.26, 10.66, 1.24], [1.86, 10.08, 6.81], [5.17, 0.84, 6.18], [5.55, 9.14, 1.36], [7.08, 9.3, 10.21], [9.21, 6.89, 0.56], [6.7, 3.05, 2.91], [6.64, 10.46, 7.82], [10.82, 0.47, 7.72], [0.4, 5.48, 1.45], [1.3, 9.97, 3.05], [5.58, 9.44, 5.44], [8.31, 4.77, 1.69], [1.65, 2.85, 8.34], [6.84, 6.87, 1.81], [5.02, 4.89, 9.39], [10.59, 8.29, 5.96], [1.62, 3.22, 1.31], [7.42, 9.04, 3.15], [2.52, 9.14, 10.77], [1.07, 3.49, 4.46], [6.15, 5.81, 5.53], [9.89, 9.77, 3.7], [4.9, 4.95, 3.38], [6.61, 6.58, 7.99], [2.29, 1.38, 3.4], [0.67, 4.45, 9.95], [10.85, 1.96, 10.22], [0.35, 0.99, 5.03], [3.45, 5.34, 5.6]], "Si": [[10.81, 6.98, 0.78], [4.28, 2.25, 6.32], [10.34, 6.57, 5.81], [8.47, 3.08, 7.56], [8.17, 3.21, 2.17], [10.79, 9.66, 2.3], [2.96, 2.24, 1.12], [2.9, 8.74, 7.09], [10.06, 10.27, 8.67], [2.62, 10.9, 2.73], [5.53, 8.97, 10.69], [5.27, 3.73, 2.43], [1.56, 8.37, 9.69], [7.29, 5.92, 6.67], [1.42, 4.62, 0.46], [3.17, 10.61, 10.58], [7.69, 9.94, 8.91], [9.0, 8.5, 6.5], [4.22, 4.36, 10.68], [5.41, 10.31, 6.81], [1.59, 1.99, 4.73], [0.21, 3.02, 9.13], [5.94, 6.31, 9.45], [4.87, 4.86, 5.06], [7.87, 6.09, 0.87], [4.35, 8.91, 4.51], [3.01, 2.18, 8.98], [6.21, 8.2, 2.47], [8.28, 10.04, 4.04], [1.34, 10.82, 8.21]]}}, "density": {"method": "The volume that VASP's r²SCAN+rVV10 gave after the learned potential's quench.", "known_error": "It was 4% from the measured density (root mean square) in 45 oxide glasses and dense films.", "g_per_cm3": 2.56}, "thermal_conductivity": {"method": "Calculated by the harmonic theory of Allen and Feldman, in r²SCAN+rVV10 without spin, by our plane-wave PAW DFT code. That relaxed the cell's atoms again at its volume, to 0.003 eV/Å, and found its force constants by perturbation theory, at 500 eV and Γ. They were interpolated to 4×4×4 wavevectors, with the long-ranged forces of the Born charges. A mode's diffusivity sums its couplings to the others by the heat flux, and we gave that sum's delta function a Gaussian's standard deviation of 1.5 meV, which is four spacings of the lower half of the modes. The modes have Bose–Einstein statistics, and the structure is frozen at every temperature. Anharmonicity, the long free paths of sound waves, any electrons' heat and a film's interfaces are left out.", "known_error": "It usually reads low, and it failed its check on films. For about 55 bulk oxide glasses at room temperature, it gave a median 0.8 of the measured value, and 0.65 to 1.1 for eight in ten. About a quarter of those were measured as diffusivities, which we multiplied by our own heat capacities. For 19 oxide and nitride films the median was 0.8 too, but that range was 0.5 to 1.6, and it predicted the changes between one laboratory's films no better than assuming none. In–Zn and In–Ga–Zn oxides read 0.45 to 0.75, and no oxide of Hf or Zr could be checked. Other temperatures are nearly unchecked, and the cold values can be much lower still, as Si₃N₄'s was at 100 K.", "at_300_k_w_per_m_k": 1.03, "along_x_y_and_z_at_300_k_w_per_m_k": [1.14, 0.923, 1.03], "by_temperature_w_per_m_k": {"100 K": 0.487, "150 K": 0.699, "200 K": 0.847, "250 K": 0.952, "300 K": 1.03, "400 K": 1.14, "500 K": 1.2, "600 K": 1.24}}, "dielectric_response": {"method": "Perturbation theory in r²SCAN+rVV10 by our DFT code, on a shifted 2×2×2 mesh, with the ions' part from the harmonic modes at Γ. One soft mode can dominate that part in a cell.", "known_error": "These weren't themselves checked against measurements. In 356 oxide cells both constants were a median 2% above those of a method in VASP, whose static constant erred by about 25% against measured oxides. That one was 1.6 to 1.8 times too high for five of nine films with much La or Zr, and only 0.4 to 0.6 of the four highest measured constants, those of Nb₂O₅, SrTa₂O₆, LaLuO₃ and a bismuth borate.", "electronic_dielectric_constant": 2.56, "static_dielectric_constant": 5.62, "mean_born_charges_e": {"Mg": 2.04, "N": -2.01, "O": -1.72, "Si": 3.15}}, "run_times": ["r²SCAN+rVV10 relaxation, perturbation theory with a field and Allen–Feldman sums in our DFT code (101 atoms): 437 s on 16 vCPUs (AMD EPYC)."]}